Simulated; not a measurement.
{"formula": "Mg5Ag6Al", "space_group": "Immm", "property": "Bader charges", "method": {"name": "r²SCAN, with Bader's analysis of the density", "program": "our DFT code", "known_error": "In our tests on over 100 crystals, our DFT code's and VASP's mean charges of an element differed by 0.01 e in the median, and by about 0.3 e at most, in perchlorates, where our DFT code's match a calculation with all the electrons."}, "notes": ["Sites are numbered by element in the order of the structure's list, and are given only where an element's atoms differ by 0.05 e or more.", "A Bader charge is not an oxidation state: in a salt it's usually smaller, and in an alloy it also counts how the atoms share the space.", "Our own script averages the atoms' charges, and gives any maximum of the density on a bond between two like atoms of a non-metal or metalloid to those atoms.", "Electrons between the atoms, as in an electride, count as an atom's unless the density has a maximum there."], "structure": {"cell": {"a": 4.611, "b": 6.65, "c": 13.796}, "sites": [["Mg", "2a", 0, 0, 0], ["Mg", "4i", 0, 0, 0.328], ["Mg", "4j", 0.5, 0, 0.165], ["Ag", "4h", 0, 0.235, 0.5], ["Ag", "8l", 0, 0.2578, 0.1617], ["Al", "2d", 0.5, 0, 0.5]], "relaxed_in": "r²SCAN", "starting_structure": "a calculated one from the Alexandria database"}, "values": {"mean_charges_e": {"Mg": 1.56, "Ag": -1.46, "Al": 0.95}, "charges_of_unlike_sites_e": {"Ag1": -1.33, "Ag2": -1.53}, "mean_basin_volumes_Å3": {"Mg": 6.2, "Ag": 28.0, "Al": 12.5}}, "ground_state": {"method": "r²SCAN", "program": "our DFT code", "energy_above_hull_meV_per_atom": 0, "magnetic_order": "none"}, "run_times": {"this_property": ["Our DFT code, r²SCAN single point with Bader charges (12 atoms, 432 k-points): 14 s on 16 vCPUs (AMD EPYC)."]}}